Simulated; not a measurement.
{"formula": "ZnSO4", "space_group": "F-43m", "property": "band gap", "method": {"name": "HSE06, without phonons or spin–orbit coupling, but for the values that name the coupling", "program": "dft"}, "notes": ["The remaining notes are on the crystal's structure and ground state.", "A real form can lie above another if it is made at high pressure or temperature. DFT can also misrank two forms, as r²SCAN puts rutile above anatase, and hcp Co above bcc."], "values": {"band_gap_eV": 6.5, "gap_type": "direct", "valence_top_at": "Γ", "conduction_bottom_at": "Γ", "least_direct_gap_eV": 6.5, "band_gap_with_spin_orbit_eV": 6.49}, "structure": {"cell": {"a": 7.789}, "sites": [["Zn", "4a", 0, 0, 0], ["S", "4c", 0.25, 0.25, 0.25], ["O", "16e", 0.1414, 0.1414, 0.1414]], "relaxed_in": "r²SCAN", "starting_structure": "a calculated one from the Materials Project"}, "ground_state": {"method": "r²SCAN", "program": "dft", "energy_above_hull_meV_per_atom": 97, "band_gap_eV": 5.27, "magnetic_order": "none"}, "notes_on_the_results": {"notes": ["The valence bands are as high at L, to within 0.01 eV.", "The gap with spin–orbit coupling is HSE06's, less the 0.01 eV that the coupling takes from the gap in r²SCAN on this structure.", "The remaining notes are on the crystal's structure and ground state.", "The crystal lies 97 meV per atom above another structure of this formula, one built by analogy with a form of MgSO₄, in space group Cmcm."], "on_the_method": {"known_error": "In our tests on 19 crystals other than halides to which it gave over 6 eV, HSE06 missed the measured gap, mostly an edge of absorption, by 0.65 eV on average, and was usually too narrow."}}, "run_times": {"this_property": ["HSE06 single point (6 atoms, 4×4×4 k-mesh): 6 s on 16 vCPUs (AMD EPYC).", "r²SCAN+SOC single point with band energies (6 atoms, 4×4×4 k-mesh, with a search for the band edges over many further k-points): 8 s on 16 vCPUs (AMD EPYC).", "Together these used 3.7 vCPU-minutes.", "Of these, the runs added for a study of the band edges with spin–orbit coupling (methods run: r²SCAN+SOC) used 2.1 vCPU-minutes.", "A calculation may also rest on runs that weren't added for it."]}}